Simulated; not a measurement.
{"formula": "Y2RhZn", "space_group": "P2_1/m", "property": "electric field gradients and quadrupole couplings", "method": {"name": "r²SCAN", "program": "dft", "known_error": "In our tests on 74 crystals, 83 quadrupole couplings of various elements lay typically 10% from the measured ones, and within 25% four times in five, though small ones can be far off."}, "notes": ["The gradients are for atoms at rest. Vzz is the tensor's principal value of largest size. A coupling is the size of eQVzz/h, for the isotope's tabulated quadrupole moment Q (Stone, IAEA, INDC(NDS)-0833, 2021). A site's number counts its element's sites in the structure's order."], "caution": "Some of these results are doubtful; see the notes after them.", "structure": {"cell": {"a": 5.648, "b": 4.371, "c": 7.732, "beta": 111.1}, "sites": [["Y", "2e", 0.2127, 0.25, 0.4363], ["Y", "2e", 0.2287, 0.25, 0.9232], ["Rh", "2e", 0.6426, 0.25, 0.2836], ["Zn", "2e", 0.6523, 0.25, 0.7861]], "relaxed_in": "r²SCAN", "starting_structure": "a calculated one from the Alexandria database"}, "values": {"sites": {"Y1": {"Vzz_1e21_V_per_m2": -1.35, "asymmetry": 0.09}, "Y2": {"Vzz_1e21_V_per_m2": 2.15, "asymmetry": 0.14}, "Rh": {"Vzz_1e21_V_per_m2": -5.48, "asymmetry": 0.99}, "Zn": {"Vzz_1e21_V_per_m2": 5.16, "asymmetry": 0.6, "Vzz_axis": "at 88° to its shortest bond (to Rh)", "isotope": "67Zn", "quadrupole_coupling_size_MHz": 15.2, "highest_NQR_line_MHz": 4.31}}}, "ground_state": {"method": "r²SCAN", "program": "dft", "energy_above_hull_meV_per_atom": 8, "magnetic_order": "none"}, "notes_on_the_results": {"notes": ["At Y1, Y2 and Rh, a coarser mesh of k-points may change the gradient by up to a quarter, or by 0.04 × 10²¹ V/m² where it is small.", "Where the asymmetry is near 1, Vzz's sign and axis say little.", "The remaining notes are on the crystal's structure and ground state.", "Learned potentials relaxed some other structures of this formula and put them higher, and DFT didn't calculate them, so one may still be lower."]}, "run_times": {"this_property": ["r²SCAN single point with electric field gradients, 2 runs (8 atoms): 14 s (1,080 k-points) and 38 s (2,288 k-points) on 16 vCPUs (AMD EPYC)."]}}